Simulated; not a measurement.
{"formula": "La3Ni7Si4", "space_group": "C2/m", "property": "relaxed structure and formation energy", "method": {"name": "r²SCAN", "program": "dft", "known_error": "On alloys and other crystals with few anions or none in our tests, it missed measured formation enthalpies by 0.05 eV per atom and volumes by 1.5% on average. Its competing phases and elements may have used any of our builds. Put on one zero, their energies agreed within 0.13 meV per atom in nine of ten, but about one magnetic run in fifty ended in another state."}, "notes": ["The hull is built from a list of measured and predicted phases of these elements, in the same method. Most of those were relaxed by a learned potential and then loosely by DFT, which in a few left the potential's cell as it was.", "In our tests the cohesive energies of 22 transition metals missed by 0.4 eV per atom on average, and a compound carries its elements' errors in proportion.", "The states at the Fermi level are averaged over about 0.1 eV.", "A label such as La1 counts that element's sites, in the structure's order.", "The formation energy is relative to double hcp La, ferromagnetic fcc Ni and diamond Si.", "Our list of phases has no other structure of this formula, so none was compared."], "caution": "Some of these results are doubtful; see the notes after them.", "values": {"formation_energy_eV_per_atom": -0.589, "energy_above_hull_meV_per_atom": 95, "cohesive_energy_eV_per_atom": 5.09, "band_gap_eV": 0.0, "states_at_fermi_level_per_eV_per_atom": 0.75, "unenhanced_sommerfeld_coefficient_mJ_per_K2_per_mol_of_atoms": 1.77, "density_g_per_cm3": 6.81, "volume_Å3_per_atom": 16.36, "magnetic_order": "none", "dimensions_of_bonding": 3, "is_polar": false, "nearest_neighbours_Å": {"Ni–Si": 2.3, "La–Ni": 2.89}, "neighbours": {"La1": "10 Ni (2 at 3.05, 4 at 3.50 and 4 at 3.73 Å), 6 Si (2 at 3.11 and 4 at 3.33 Å) and 4 La (2 at 3.59 and 2 at 3.95 Å)", "La2": "9 Ni at 2.89 to 3.14 Å, 6 Si at 3.13 to 3.52 Å and 3 La (1 at 3.59 and 2 at 3.95 Å) [1 more Ni at 3.68 Å]", "Ni1": "2 Si at 2.40 Å (180° apart), 6 Ni (2 at 2.68 and 4 at 2.87 Å) and 4 La at 3.00 Å", "Ni2": "4 Si (2 at 2.30, 1 at 2.35 and 1 at 2.62 Å), 3 Ni (2 at 2.44 and 1 at 2.68 Å) and 3 La at 3.05 Å", "Ni3": "3 Si (1 at 2.36 and 2 at 2.38 Å), 3 Ni (1 at 2.43 and 2 at 2.54 Å) and 5 La (1 at 2.89, 2 at 3.00 and 2 at 3.73 Å)", "Ni4": "3 Si (2 at 2.31 and 1 at 2.37 Å), 5 Ni (1 at 2.43, 2 at 2.44 and 2 at 2.87 Å) and 4 La (1 at 3.00, 1 at 3.14 and 2 at 3.50 Å)", "Si1": "7 Ni at 2.31 to 2.62 Å and 3 La (1 at 3.11 and 2 at 3.13 Å) [1 more La at 3.52 Å]", "Si2": "4 Ni (2 at 2.30, 1 at 2.35 and 1 at 2.37 Å), 2 Si at 2.85 Å and 5 La (1 at 3.16, 2 at 3.20 and 2 at 3.33 Å)"}, "lowest_mixture_of_other_formulas": [{"formula": "LaNi2Si", "space_group": "R-3m", "share_of_atoms": 0.429, "formation_energy_eV_per_atom": -0.661}, {"formula": "LaNi5Si3", "space_group": "Cmcm", "share_of_atoms": 0.321, "formation_energy_eV_per_atom": -0.698, "structure_is_from": "Alexandria"}, {"formula": "La2Ni3Si2", "space_group": "P2_1/c", "share_of_atoms": 0.25, "formation_energy_eV_per_atom": -0.709}], "energy_above_that_mixture_meV_per_atom": 95}, "structure": {"cell": {"a": 15.837, "b": 3.953, "c": 9.924, "beta": 132.49}, "sites": [["La", "2a", 0, 0, 0], ["La", "4i", 0.3064, 0, 0.3005], ["Ni", "2c", 0, 0, 0.5], ["Ni", "4i", 0.1223, 0, 0.4034], ["Ni", "4i", 0.3021, 0, 1.0044], ["Ni", "4i", 0.4995, 0, 0.7087], ["Si", "4i", 0.1018, 0, 0.8199], ["Si", "4i", 0.3231, 0, 0.6368]], "relaxed_in": "r²SCAN", "before_relaxation": {"source": "a guess, made by putting other elements into a known structure and scaling its cell", "space_group": "C2/m", "cell": {"a": 15.08, "b": 3.952, "c": 9.221, "beta": 126.35}, "sites": [["La", "2a", 0, 0, 0], ["La", "4i", 0.3227, 0, 0.3266], ["Ni", "2c", 0, 0, 0.5], ["Ni", "4i", 0.1642, 0, 0.4215], ["Ni", "4i", 0.311, 0, 0.9719], ["Ni", "4i", 0.4942, 0, 0.7227], ["Si", "4i", 0.1116, 0, 0.8281], ["Si", "4i", 0.336, 0, 0.7194]]}}, "notes_on_the_results": {"notes": ["DFT reaches this structure both by itself and after a learned potential has taken the relaxation's first steps. No distortion of lower symmetry was looked for, except any that an order of spins or orbitals brings, so the crystal may be unstable against one.", "The crystal's relaxation moved far from the starting structure.", "No lower state came from starting with parallel or opposed spins."]}, "run_times": {"relaxation_and_ground_state": ["The learned potential PET-OMat, first guess at the structure, which DFT may not use (14 atoms): 9 s on 4 vCPUs (Intel Xeon).", "r²SCAN single point, 4 runs (14 atoms): from 17 s (135 k-points, light settings) to 33 s (48 k-points, spin-polarised) on 4 vCPUs, summing to 1.7 min.", "r²SCAN single point, 9 runs: from 7 s (14 atoms, 135 k-points, spin-polarised, light settings) to 53 s (28 atoms, 80 k-points, spin-polarised, light settings) on 16 vCPUs, summing to 2.5 min.", "r²SCAN relaxation, 3 runs (14 atoms): from 7 s (81 k-points, 2 steps) to 33 s (200 k-points, 6 steps) on 16 vCPUs, summing to 55 s.", "r²SCAN single point with band energies (14 atoms, 216 k-points, bands at 309 k-points): 18 s on 16 vCPUs (AMD EPYC).", "Together these used 68 vCPU-minutes."]}}